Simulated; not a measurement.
{"formula": "Cu[B(OH)4]Cl", "space_group": "P4/n", "property": "dielectric response", "method": {"name": "r²SCAN finite displacements for the vibrations and the Born charges, by forces and Berry phases, and HSE06 perturbation theory for the electronic permittivity, at 0 K, in its magnetic order and averaged over that order's domains", "program": "dft", "known_error": "In our tests of this method on magnetic insulators in which HSE06 gave a value, most of them with a U, the electronic permittivity was typically 5% from the measured one (12 crystals, whose mean errors reached 10%), and the static one typically 7% (15, many measured at room temperature, whose mean errors reached 21%), but no tested crystal was molecular or hydrogen-bonded."}, "notes": ["Perturbation theory here doesn't take r²SCAN with spin, so the electronic permittivity is HSE06's, on the same structure.", "Harmonic stretches of bonds to H lie several per cent above the real ones.", "Any group that turns in the real crystal, and would add to the static permittivity, is held here in one orientation.", "The indices and the reflectance, at normal incidence, hold well below the gap and above the vibrations, and the polarisability is by Clausius and Mossotti's relation. A single permittivity is a mean over directions, and the single index and the reflectance follow from the mean electronic permittivity. The principal indices are listed lowest first, and the birefringence is their spread.", "Tensors have x along a and y in the plane of a and b, and a Born tensor is that of the atom at its site's listed position, with a row for each direction of the field.", "The listed frequencies are harmonic, at Γ and transverse, with each degenerate set given once. Stability away from Γ wasn't calculated.", "The remaining notes are on the crystal's structure and ground state.", "r²SCAN can choose the wrong magnetic order, or give one to a crystal that really has none."], "caution": "Some of these results are doubtful; see the notes after them.", "values": {"static_permittivity": 6.37, "electronic_permittivity": 2.74, "ionic_permittivity": 3.62, "refractive_index": 1.66, "principal_refractive_indices": [1.608, 1.68, 1.68], "birefringence": 0.072, "reflectance_below_the_gap": 0.061, "electronic_polarisability_Å3_per_formula_unit": 9.36, "static_permittivity_tensor": [[5.81, 0, 0], [0, 5.81, 0], [0, 0, 7.49]], "electronic_permittivity_tensor": [[2.82, 0, 0], [0, 2.82, 0], [0, 0, 2.59]], "born_charges_e": [{"site": "Cu", "mean": 2.07, "tensor": [[2.19, 0.13, 0], [-0.13, 2.19, 0], [0, 0, 1.83]]}, {"site": "H", "mean": 0.56, "tensor": [[0.87, -0.2, -0.2], [-0.29, 0.35, 0.13], [-0.15, 0.05, 0.45]]}, {"site": "B", "mean": 2.45, "tensor": [[2.66, -0.17, 0], [0.17, 2.66, 0], [0, 0, 2.03]]}, {"site": "O", "mean": -1.38, "tensor": [[-1.89, -0.07, -0.39], [0, -1.16, 0.25], [-0.25, 0.21, -1.08]]}, {"site": "Cl", "mean": -1.25, "tensor": [[-1.2, 0, 0], [0, -1.2, 0], [0, 0, -1.34]]}], "infrared_active_frequencies_cm-1": [109, 132, 194, 203, 390, 396, 532, 600, 624, 630, 913, 1056, 1235, 1261, 3501, 3567], "permittivity_that_each_adds": [1.4, 1.1, 0.13, 0.0, 0.09, 0.0, 0.25, 0.02, 0.01, 0.15, 0.21, 0.07, 0.0, 0.15, 0.05, 0.01], "other_optical_frequencies_cm-1": [88, 116, 129, 146, 146, 229, 229, 257, 388, 416, 444, 465, 535, 581, 621, 627, 628, 663, 786, 811, 954, 975, 1191, 1208, 1252, 1258, 3504, 3517, 3523, 3562], "highest_polar_longitudinal_frequency_cm-1": 3584}, "measured": ["Measured: refractive index 1.692 (bandylite, at 589 nm, single listed value)."], "structure": {"origin_choice": 2, "cell": {"a": 6.131, "c": 5.672}, "sites": [["Cu", "2c", 0.25, 0.25, 0.1275], ["H", "8g", 0.0651, 0.5941, 0.245], ["B", "2a", 0.25, 0.75, 0], ["O", "8g", 0.0632, 0.8056, 0.8496], ["Cl", "2c", 0.25, 0.25, 0.6426]], "relaxed_in": "r²SCAN", "starting_structure": "a measured one from the Crystallography Open Database"}, "ground_state": {"method": "r²SCAN", "program": "dft", "energy_above_hull_meV_per_atom": 3, "magnetic_order": "antiferromagnetic"}, "notes_on_the_results": {"notes": ["Of the 3.62 that the ions add to the mean permittivity, 1.40 comes from the vibration at 109 cm⁻¹ (kinetic energy 52% Cu and 44% Cl) and 1.10 from that at 132 cm⁻¹ (78% Cl and 13% Cu). The polar vibrations' mean frequency, weighted by what each adds and taken over inverse squares, is 139 cm⁻¹.", "The lowest optical vibration's kinetic energy is 83% Cu and 12% Cl, and the highest one's 94% H.", "Where the gap without exact exchange is narrow or closed, as it is here, HSE06's electronic permittivity can be far off.", "The structure's symmetry forbids piezoelectricity.", "For comparison, the crystal was relaxed again and calculated wholly in PBEsol, with a U of 7 eV on Cu. Its volume there is 0.9% smaller. Its gap on the k-mesh is then 2.28 eV. That gives a mean electronic permittivity of 3.18 and a static one of 6.62, with the lowest vibration at 85 cm⁻¹. That relaxation, and any run in PBEsol with phonons or Berry phases, count in this record's times, but not in its values.", "The remaining notes are on the crystal's structure and ground state.", "Without a U, the gap in r²SCAN of a compound with moments on an open d shell can be several times too narrow."]}, "run_times": {"this_property": ["r²SCAN finite-difference Γ-point phonons with their ground state (44 atoms, 45 k-points, spin-polarised): 20 min on 16 vCPUs (Intel Xeon).", "r²SCAN single point with Berry-phase polarisation, 34 runs (44 atoms, 4×4×4 k-mesh, spin-polarised): 24 to 97 s each on 16 vCPUs, summing to 28 min.", "HSE06 single point (44 atoms, 16 k-points, spin-polarised): 32 s on 16 vCPUs (AMD EPYC).", "HSE06 DFPT permittivity and Born charges with their ground state (44 atoms, 16 k-points, further k-points of its own for the field's response, spin-polarised): 13 min on 32 vCPUs (Intel Xeon).", "PBEsol+U single point, 2 runs (44 atoms, 3×3×3 k-mesh, spin-polarised): 7 to 8 s each on 16 vCPUs (AMD EPYC).", "PBEsol+U search for the lowest filling of the orbitals (44 atoms, 8 k-points, spin-polarised, light settings): 13 s on 4 vCPUs (AMD EPYC).", "PBEsol+U relaxation, 2 runs (44 atoms, spin-polarised): 22 s (3×3×3 k-mesh, 10 steps) and 23 s (108 k-points, 2 steps) on 16 vCPUs (AMD EPYC).", "PBEsol+U single point with band energies, 3 runs (44 atoms, 108 k-points, spin-polarised): from 22 s (bands at 25 k-points) to 36 s (bands at 74 k-points) on 16 vCPUs (AMD EPYC), summing to 91 s.", "PBEsol+U DFPT Γ-point phonons, permittivity and Born charges with their ground state (44 atoms, 48 k-points, further k-points of its own for the field's response, spin-polarised): 3.0 min on 16 vCPUs (AMD EPYC).", "Together these used 21 vCPU-hours."]}}